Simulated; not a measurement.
{"formula": "IrPtP", "space_group": "P2_1/c", "property": "orbital make-up of the electronic states", "method": {"name": "r²SCAN, with Löwdin's projections of the states", "program": "our DFT code", "known_error": "In our tests on 61 crystals, our DFT code and VASP agreed within 0.05 eV on a centre and 1 point on a share nine times in ten, but another choice of orbitals often changes a share by 10 to 60% of itself, and typically moves a centre by 0.1 eV, or by 0.3 for an early metal's d and 0.7 for a metal's p."}, "notes": ["Our DFT code projects the states on free atoms' orbitals, made orthogonal by Löwdin's method, and our own script averages over energy, so counts and shares are approximate.", "A shell's centre is the mean energy of the middle 80% of its filled states, over all its element's atoms, and its marks are the means around their 10% and 90% points. Its count includes its share of the bonds, so a formally empty shell has one too.", "Energies are from the Fermi level, and states are counted down to −12 eV, or −17 for P 3p. A shell may have gaps between its marks, so its centre is a mean and needn't be a level. Weight in a distant band can pull a mark far out, and the centre too.", "Densities of states are of both spins, and are converged to about 5%, except beside narrow peaks and in dips. Those at the Fermi level are averaged over about 0.1 eV, so beside a steep edge they take in its tail.", "The rest of the states lies in shells that aren't named, such as most elements' outer s, or in no orbital, as between the atoms. Most metals' empty p shells aren't projected on, so their neighbours' counts and shares take in part of that weight.", "These states are calculated without spin–orbit coupling, which would split Ir 5d and Pt 5d."], "values": {"filled_shells": {"Ir 5d": {"electrons_per_atom": 7.9, "centre_eV": -3.19, "lower_mark_eV": -6.2, "upper_mark_eV": -0.9}, "Pt 5d": {"electrons_per_atom": 8.9, "centre_eV": -3.69, "lower_mark_eV": -6.3, "upper_mark_eV": -1.2}, "P 3p": {"electrons_per_atom": 3.3, "centre_eV": -5.46, "lower_mark_eV": -7.8, "upper_mark_eV": -1.6}}, "states_at_the_fermi_level_per_eV_per_atom": 0.27, "mean_states_per_eV_per_atom_in_ranges_from_the_fermi_level": {"−1.5 to 0 eV": 0.78, "−0.3 to 0 eV": 0.38, "0 to 0.3 eV": 0.26, "0 to 1.5 eV": 0.37}, "shares_at_the_fermi_level_percent": {"Ir 5d": 40, "Pt 5d": 24, "P 3p": 17, "the rest": 20}, "states_at_the_fermi_level_per_eV_per_atom_of_its_element": {"Ir 5d": 0.32, "Pt 5d": 0.19, "P 3p": 0.13}}, "structure": {"cell": {"a": 5.989, "b": 5.684, "c": 5.419, "beta": 94.38}, "sites": [["Ir", "4e", 0.2249, 0.1564, 0.1979], ["Pt", "4e", 0.3656, 0.6912, 0.0223], ["P", "4e", 0.1392, 0.5305, 0.3138]], "relaxed_in": "r²SCAN", "starting_structure": "a calculated one from the Alexandria database"}, "ground_state": {"method": "r²SCAN", "program": "our DFT code", "energy_above_hull_meV_per_atom": 55, "magnetic_order": "none"}, "notes_on_the_results": {"notes": ["Within 1.5 eV of the Fermi level the density of states, per eV and atom and averaged over about 0.1 eV, is highest (1.21) at the lower end of that range. Within 1.5 eV of the Fermi level it is lowest (0.24) at +0.10 eV."]}, "run_times": {"this_property": ["Our DFT code, r²SCAN single point with density of states (12 atoms, 252 k-points, 1,584-point k-mesh for the density of states): 44 s on 16 vCPUs (AMD EPYC)."]}}